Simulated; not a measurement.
{"material": "amorphous Si₆₂Al₃₈ oxynitride with 27% N", "family": "silicate glasses and oxynitrides", "design": {"base": "Si", "second": "Al", "second_percent": 38, "third": null, "third_percent": 0, "fourth": null, "fourth_percent": 0, "nitrogen": 27}, "nominal_atomic_percent": {"Al": 14.65, "N": 16.59, "O": 44.87, "Si": 23.89}, "method": "One cell of this glass, which learned potentials quenched from the melt and DFT then relaxed. One cell's values scatter about the glass's. Springs kept the hot anions from pairing. So fast a quench leaves more disorder than a real glass has, and the composition may really crystallise or unmix. VASP then calculated the cells in r²SCAN+rVV10 at one k-point, without spin. A cell counts as relaxed if no force is over 0.15 eV/Å. A learned potential proposes how the ions follow a strain or a field, and directions in which it slides are pinned. That can leave one cell's modulus a fifth too high. The moduli are Voigt's averages, an upper bound. Neighbours are counted within 1.32 times the cation's usual distance to its three nearest anions, and their means are over the cations. The mean bond length averages each kind of bond's median. The formation energy is from the elements' crystals and molecules, whose runs had their own cutoff and k-meshes, with no correction. The electrons' responses are plain r²SCAN's. The spectrum is of independent electrons on a finer mesh, with the empty bands raised by HSE06's shift. Tauc's line is fitted where α is 30,000 to 200,000 per cm, and no gap is given where it ends well below the cells' lowest transitions. The index is at 633 nm, from ε∞ in a finite field, with that spectrum's dispersion.", "check_against_measurements": {"summary": "Against measurements on dense films and bulk glasses of oxides and oxynitrides, this method's mean error, and its root-mean-square error in a change, were: density 1% low and 5% (45 cases); Young's modulus 18% low and 21% (29 cases); index 1% high and 3% (34 cases); dielectric constant κ 3% low and 37% (76 cases); Tauc gap 13% low and 23% (31 cases, and 1 with no value). Over amorphous materials of all sorts, they were 1% high and 2% for 50 bond lengths, and 1% high and 13% for 53 coordination numbers. No formation energy or thermal conductivity was compared.", "properties": {"density": {"bar": "met", "least_change_taken_as_resolved": "12%"}, "Young's modulus": {"bar": "missed, with an error in a change of 21% (23% among films), against a bar of 11% and 64% for predicting no change", "least_change_taken_as_resolved": "26%"}, "refractive index": {"bar": "missed, with an error in a change of 4.1% among films, against a bar of 3.5% and 19% for predicting no change", "least_change_taken_as_resolved": "7%"}, "dielectric constant κ": {"bar": "missed, with an error in a change of 37% (45% among films), against a bar of 15% and 90% for predicting no change", "least_change_taken_as_resolved": "45%"}, "Tauc gap": {"bar": "missed, with an error in a change of 23%, against a bar of 9% and 39% for predicting no change", "least_change_taken_as_resolved": "26%"}, "mean bond length": {"bar": "missed, with an error in a change of 2.7% among films, against a bar of 2% and 22% for predicting no change", "least_change_taken_as_resolved": "4%"}, "mean coordination number": {"bar": "missed, with an error in a change of 13% (15% among films), against a bar of 10% and 69% for predicting no change", "least_change_taken_as_resolved": "17%"}}}, "atoms_in_the_cell": {"Al": 15, "N": 17, "O": 45, "Si": 24}, "density_g_per_cm3": 2.891, "youngs_modulus_gpa": 141.571, "mean_coordination": 4.205, "mean_bond_length_angstrom": 1.745, "formation_energy_ev_per_atom": -2.498, "static_dielectric_constant": 8.395, "refractive_index": 1.716, "tauc_gap_ev": 5.987, "bulk_modulus_gpa": 98.755, "shear_modulus_gpa": 56.131, "electronic_dielectric_constant": 2.893, "hse06_gap_between_levels_at_gamma_ev": 5.089, "failures": [], "structure_from_the_learned_potential": {"cubic_cell_side_angstrom": 10.551, "positions_angstrom": {"Al": [[5.085, 0.894, 2.649], [1.956, 3.462, 9.072], [7.833, 0.13, 6.317], [2.696, 5.118, 4.302], [1.238, 7.547, 5.837], [6.546, 5.854, 5.324], [10.358, 0.054, 4.887], [3.479, 1.008, 8.247], [7.633, 1.651, 1.022], [4.835, 0.097, 5.262], [6.836, 8.576, 4.089], [5.736, 9.918, 10.38], [4.505, 1.736, 0.103], [1.204, 4.417, 1.596], [0.244, 0.968, 7.576]], "N": [[6.417, 2.526, 10.266], [6.799, 1.481, 2.588], [6.676, 1.319, 5.462], [9.442, 1.837, 1.221], [2.249, 3.512, 5.159], [7.346, 4.131, 5.359], [3.478, 1.084, 6.389], [4.067, 6.85, 8.543], [9.84, 0.941, 9.169], [0.328, 0.35, 3.123], [9.046, 2.21, 4.021], [1.397, 7.195, 7.597], [1.136, 0.196, 0.367], [5.082, 0.563, 9.04], [2.933, 6.498, 5.664], [1.856, 10.489, 8.036], [3.851, 9.152, 5.902]], "O": [[7.535, 0.857, 8.072], [6.035, 2.847, 7.565], [10.101, 3.825, 5.849], [7.155, 9.054, 6.413], [9.561, 0.058, 6.597], [5.427, 5.556, 6.634], [1.025, 2.679, 7.683], [3.35, 7.875, 3.455], [1.392, 8.524, 1.949], [9.18, 4.961, 3.668], [2.832, 4.356, 0.882], [3.287, 2.323, 9.417], [4.057, 4.684, 3.284], [9.404, 7.725, 7.254], [7.901, 6.974, 4.773], [5.627, 9.902, 3.887], [0.823, 2.997, 10.328], [5.547, 7.292, 4.677], [8.352, 10.242, 4.425], [5.873, 4.971, 9.191], [9.545, 9.406, 1.267], [0.062, 6.662, 5.036], [8.116, 9.083, 8.887], [2.502, 4.755, 8.072], [1.205, 9.377, 5.545], [4.815, 3.262, 5.374], [4.309, 2.475, 1.707], [7.254, 8.468, 2.4], [1.802, 5.889, 2.842], [5.588, 4.672, 1.171], [3.959, 1.239, 4.018], [8.093, 4.594, 0.032], [8.478, 7.095, 0.508], [0.249, 8.603, 9.442], [0.748, 1.384, 5.733], [7.434, 0.122, 0.02], [5.4, 8.251, 10.309], [2.91, 8.966, 9.84], [9.599, 7.46, 2.856], [4.778, 0.189, 1.052], [3.296, 7.024, 0.874], [9.893, 6.045, 9.139], [10.472, 5.359, 0.98], [0.774, 3.125, 2.694], [6.944, 6.978, 8.025]], "Si": [[8.655, 8.134, 1.724], [2.779, 6.24, 7.537], [7.646, 1.175, 3.963], [9.355, 6.508, 4.097], [3.503, 2.359, 5.176], [3.911, 7.707, 10.055], [5.57, 6.115, 8.124], [10.514, 7.35, 8.42], [0.496, 9.882, 1.761], [2.501, 10.078, 6.396], [2.434, 7.32, 2.231], [9.253, 5.745, 0.064], [6.517, 4.264, 10.46], [6.278, 2.946, 5.951], [7.885, 8.169, 7.576], [8.443, 0.046, 9.256], [8.894, 3.768, 4.728], [3.974, 7.725, 4.955], [0.054, 1.569, 0.012], [6.272, 1.751, 8.704], [10.236, 1.932, 2.743], [0.922, 2.998, 6.039], [1.482, 9.663, 9.583], [4.169, 4.121, 1.786]]}}, "structure_relaxed_by_dft": {"cubic_cell_side_angstrom": 10.537, "positions_angstrom": {"Al": [[5.057, 0.885, 2.648], [1.96, 3.48, 9.071], [7.801, 0.103, 6.325], [2.691, 5.118, 4.292], [1.246, 7.533, 5.808], [6.544, 5.861, 5.284], [10.365, 0.053, 4.89], [3.468, 1.015, 8.24], [7.614, 1.66, 1.035], [4.824, 0.117, 5.252], [6.842, 8.6, 4.046], [5.727, 9.902, 10.383], [4.485, 1.728, 0.102], [1.196, 4.365, 1.565], [0.237, 0.975, 7.561]], "N": [[6.408, 2.526, 10.258], [6.77, 1.492, 2.592], [6.645, 1.308, 5.467], [9.422, 1.837, 1.228], [2.232, 3.525, 5.16], [7.321, 4.122, 5.33], [3.467, 1.088, 6.384], [4.079, 6.866, 8.514], [9.822, 0.968, 9.155], [0.312, 0.328, 3.125], [9.029, 2.169, 4.043], [1.413, 7.195, 7.568], [1.135, 0.205, 0.366], [5.069, 0.568, 9.039], [2.944, 6.496, 5.646], [1.849, 10.478, 8.029], [3.847, 9.154, 5.876]], "O": [[7.521, 0.841, 8.07], [6.04, 2.846, 7.566], [10.06, 3.81, 5.859], [7.126, 9.02, 6.473], [9.537, 0.071, 6.571], [5.458, 5.59, 6.618], [1.027, 2.685, 7.688], [3.35, 7.876, 3.432], [1.385, 8.5, 1.922], [9.178, 4.932, 3.647], [2.836, 4.357, 0.877], [3.275, 2.327, 9.406], [4.06, 4.673, 3.291], [9.396, 7.704, 7.252], [7.9, 6.967, 4.739], [5.598, 9.908, 3.865], [0.83, 3.015, 10.341], [5.556, 7.309, 4.652], [8.264, 10.168, 4.422], [5.807, 4.943, 9.188], [9.532, 9.398, 1.238], [0.071, 6.65, 5.006], [8.143, 9.065, 8.911], [2.509, 4.764, 8.064], [1.205, 9.363, 5.537], [4.791, 3.269, 5.399], [4.3, 2.474, 1.7], [7.232, 8.463, 2.351], [1.803, 5.874, 2.835], [5.605, 4.666, 1.19], [3.937, 1.26, 4.008], [8.083, 4.591, 10.531], [8.479, 7.085, 0.469], [0.268, 8.58, 9.433], [0.755, 1.387, 5.735], [7.413, 0.136, 0.032], [5.409, 8.236, 10.303], [2.921, 8.964, 9.826], [9.581, 7.443, 2.82], [4.752, 0.183, 1.054], [3.29, 7.005, 0.859], [9.928, 6.011, 9.119], [10.453, 5.34, 0.994], [0.781, 3.093, 2.695], [6.975, 6.937, 8.112]], "Si": [[8.64, 8.125, 1.689], [2.797, 6.245, 7.512], [7.61, 1.149, 3.961], [9.349, 6.488, 4.065], [3.481, 2.37, 5.174], [3.915, 7.698, 10.035], [5.576, 6.111, 8.123], [10.524, 7.332, 8.401], [0.498, 9.864, 1.754], [2.501, 10.063, 6.394], [2.429, 7.302, 2.218], [9.255, 5.728, 0.047], [6.505, 4.258, 10.44], [6.262, 2.95, 5.95], [7.879, 8.138, 7.615], [8.441, 0.049, 9.267], [8.868, 3.748, 4.719], [3.98, 7.727, 4.932], [0.052, 1.58, 0.02], [6.265, 1.746, 8.7], [10.214, 1.91, 2.752], [0.912, 3.008, 6.044], [1.49, 9.656, 9.574], [4.173, 4.119, 1.789]]}}, "run_times": ["melt and quench on the learned potential PET-MAD-S 1.6 (with VASP's single points, to correct its pressure), 6 runs (99 to 101 atoms): 5,071 to 5,469 s each on 4 vCPUs (AMD EPYC, Intel Xeon).", "r²SCAN+rVV10 relaxation in VASP, 6 runs (99 to 101 atoms): 290 to 566 s each on 16 vCPUs (AMD EPYC).", "r²SCAN response to a field in VASP, 4 runs (99 to 101 atoms): 970 to 1,544 s each on 16 vCPUs (AMD EPYC, Intel Xeon).", "r²SCAN+rVV10 force constants in VASP, 4 runs (99 to 101 atoms): 464 to 841 s each on 16 vCPUs (AMD EPYC).", "r²SCAN+rVV10 elastic constants in VASP, 6 runs (99 to 101 atoms): 558 to 1,442 s each on 16 vCPUs (AMD EPYC, Intel Xeon).", "HSE06 levels in VASP, 4 runs (99 to 101 atoms): 68 to 150 s each on 16 vCPUs (AMD EPYC, Intel Xeon).", "r²SCAN optical spectrum in VASP, 4 runs (99 to 101 atoms): 227 to 716 s each on 16 vCPUs (AMD EPYC, Intel Xeon)."]}